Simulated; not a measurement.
{"formula": "HfNb2C3", "space_group": "P-3m1", "property": "surface energy and work function", "of": {"face": "(1 0 -1 1)", "terminations": ["Hf, with C at 0.42 Å beneath it as cut", "C, with Nb at 0.43 Å, C at 0.89 Å and Nb at 1.34 Å beneath it as cut"]}, "method": {"name": "r²SCAN on a slab", "program": "dft", "known_error": "In our r²SCAN tests, work functions were 0.2 eV too low on average and up to 0.7 (37 faces of 16 crystals), and five elements' mean surface energies within 21% of measurement; compounds' are untested."}, "notes": ["The surface stress is rough: in our test on one face of a metal, it went from 0.8 to 1.9 N/m with the mesh and the thickness.", "The cut breaks 22.5 Nb–Nb (3.12 to 3.21 Å), 15.0 Nb–C (2.24 to 2.27 Å), 11.2 Hf–C (2.29 Å), 11.2 Hf–Nb (3.25 Å) and 7.5 Hf–Hf (3.21 Å) bonds per nm², for the two new faces together.", "The slab's two sides differ, so its energy and stress are their means, and any pair of numbers is in the order of the terminations.", "The slab is bare and stoichiometric. A learned potential (PET-OMat) chose its cut and starting positions, from which r²SCAN relaxed it, with its middle held. A reconstruction may have been missed, and no other thickness was tried.", "The values leave out spin–orbit coupling."], "structure": {"cell": {"a": 3.206, "c": 7.841}, "sites": [["Hf", "1a", 0, 0, 0], ["Nb", "2d", "1/3", "2/3", 0.3399], ["C", "1b", 0, 0, 0.5], ["C", "2d", "1/3", "2/3", 0.828]], "relaxed_in": "r²SCAN", "starting_structure": "a calculated one from the Open Quantum Materials Database", "slab": {"atoms": 30, "thickness_A": 13.1, "surface_cell": {"a": 3.21, "b": 8.47, "gamma": 79.1}}}, "values": {"mean_surface_energy_J_per_m2": 2.65, "work_function_eV": [3.36, 4.82], "mean_tensile_surface_stress_averaged_over_directions_N_per_m": 1.3, "outer_atoms_move_out_from_slab_middle_A": [{"Hf": -0.1}, {"C": -0.14}]}, "ground_state": {"method": "r²SCAN", "program": "dft", "energy_above_hull_meV_per_atom": 0, "magnetic_order": "none"}, "notes_on_the_results": {"notes": ["Another cut of this face gives 2.4 J/m², as the mean of its two sides.", "Another cut of this face gives 2.44 J/m²."]}, "run_times": {"this_property": ["The learned potential PET-OMat, first guess at the structure, which DFT may not use (6 atoms): 9 s on 4 vCPUs (AMD EPYC).", "The learned potential PET-OMat, screening and relaxations of candidate slabs, 3 runs (at most 112 atoms): from 38 s (1 face) to 2.4 min (14 faces) on 16 vCPUs (AMD EPYC), summing to 3.7 min.", "r²SCAN relaxation in a fixed cell (30 atoms, 48 k-points, cell with vacuum, 8 steps): 29 s on 16 vCPUs (AMD EPYC).", "r²SCAN single point, 2 runs: 49 s (6 atoms, 2,958 k-points) and 90 s (30 atoms, 102 k-points, cell with vacuum) on 4 vCPUs (Intel Xeon 6975P-C).", "r²SCAN relaxation in a fixed cell, 4 runs (cell with vacuum): from 27 s (24 atoms, 84 k-points, 5 steps) to 2.8 min (60 atoms, 30 k-points, 7 steps) on 16 vCPUs (AMD EPYC), summing to 6.6 min.", "r²SCAN single point, 6 runs: from 29 s (24 atoms, 170 k-points, cell with vacuum) to 2.3 min (60 atoms, 63 k-points, cell with vacuum) on 16 vCPUs (AMD EPYC), summing to 6.2 min.", "r²SCAN single point (6 atoms, 2,975 k-points): 83 s on 4 vCPUs (AMD EPYC).", "Together these used 4.8 vCPU-hours.", "These runs were for 5 cuts of its faces together."]}}